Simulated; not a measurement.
{"series": "Ions by the loss of Et from PEtₙ, in the gas", "what_changes": "the number of Et ligands, n", "about": "These values are gathered from the members' own records, and the series may have further members that aren't given here. A pair of members is compared in the methods that have both. The methods disagree on it if two put it in opposite orders, each by more than any stated margin, and it's otherwise too close to tell if one is within that margin. Signs are counted likewise. A percentage is null where the mean size is within the margin. Agreement between methods doesn't show that they're right.", "quantities": [{"quantity": "the threshold at 0 K of dissociative attachment, with the electron on what is lost, in eV", "methods_and_checks": ["A threshold is the least energy that an electron has to bring for the parts at rest, with no barrier or resonance calculated, and a negative one means that the step gives out energy. Single points in PySCF, in a triple-zeta basis with diffuse functions (quadruple zeta for CCSD(T)), on ωB97X-D3(BJ) structures, with a shared spin–orbit shift and, unless the value is vertical, zero-point energy. A member may never have been made. Each ion has the lowest form that any start reached. Other isomers weren't searched for, and may lie lower. Thresholds of attachment aren't checked against measurements."], "members": [{"member": "e⁻ + PEt → P + C2H5⁻", "ωB97M-V": 2.89, "PBE0-D3(BJ)": 3.04, "r²SCAN-D4": 2.95, "B2GP-PLYP-D3(BJ)": 2.88, "CCSD(T)": 2.73}, {"member": "e⁻ + PEt2 → PEt + C2H5⁻", "ωB97M-V": 3.09, "PBE0-D3(BJ)": 3.13, "r²SCAN-D4": 3.03, "B2GP-PLYP-D3(BJ)": 3.05, "CCSD(T)": 2.99}, {"member": "e⁻ + PEt3 → PEt2 + C2H5⁻", "ωB97M-V": 3.28, "PBE0-D3(BJ)": 3.27, "r²SCAN-D4": 3.11, "B2GP-PLYP-D3(BJ)": 3.26, "CCSD(T)": 3.25}], "agreement": {"margin": 0.05, "all methods": {"on_each_member's_sign": {"agree": 3, "disagree": 0}, "on_each_pair's_order": {"agree": 3, "disagree": 0}}, "PBE0-D3(BJ) against ωB97M-V": {"on_each_member's_sign": {"agree": 3, "disagree": 0}, "on_each_pair's_order": {"agree": 3, "disagree": 0}, "mean_difference": 0.06, "mean_absolute_difference_as_percent_of_the_mean_size": 2.2, "mean_absolute_difference_in_changes_between_members_as_percent_of_their_mean_size": 41.0}, "r²SCAN-D4 against ωB97M-V": {"on_each_member's_sign": {"agree": 3, "disagree": 0}, "on_each_pair's_order": {"agree": 3, "disagree": 0}, "mean_difference": -0.0567, "mean_absolute_difference_as_percent_of_the_mean_size": 3.1, "mean_absolute_difference_in_changes_between_members_as_percent_of_their_mean_size": 59.0}, "B2GP-PLYP-D3(BJ) against ωB97M-V": {"on_each_member's_sign": {"agree": 3, "disagree": 0}, "on_each_pair's_order": {"agree": 3, "disagree": 0}, "mean_difference": -0.0233, "mean_absolute_difference_as_percent_of_the_mean_size": 0.8, "mean_absolute_difference_in_changes_between_members_as_percent_of_their_mean_size": 7.7}, "CCSD(T) against ωB97M-V": {"on_each_member's_sign": {"agree": 3, "disagree": 0}, "on_each_pair's_order": {"agree": 3, "disagree": 0}, "mean_difference": -0.0967, "mean_absolute_difference_as_percent_of_the_mean_size": 3.1, "mean_absolute_difference_in_changes_between_members_as_percent_of_their_mean_size": 33.3}}}, {"quantity": "the threshold at 0 K of dissociative ionisation, in eV", "methods_and_checks": ["A threshold is the least energy that an electron has to bring for the parts at rest, with no barrier or resonance calculated, and a negative one means that the step gives out energy. Single points in PySCF, in a triple-zeta basis with diffuse functions (quadruple zeta for CCSD(T)), on ωB97X-D3(BJ) structures, with a shared spin–orbit shift and, unless the value is vertical, zero-point energy. A member may never have been made. Each ion has the lowest form that any start reached. Other isomers weren't searched for, and may lie lower. The check that follows covers only the members that are marked as within it. On 16 measured thresholds of dissociative ionisation (of halomethanes, three hydrides and three carbonyls), ωB97M-V is off by a mean of 0.25 eV (2.1%), which passes the limit of 3% that was set beforehand, as do its trends."], "members": [{"member": "e⁻ + PEt → P⁺ + C2H5 + 2 e⁻", "ωB97M-V": 12.89, "PBE0-D3(BJ)": 13.17, "r²SCAN-D4": 13.13, "B2GP-PLYP-D3(BJ)": 12.88, "CCSD(T)": 13.0}, {"member": "e⁻ + PEt2 → PEt⁺ + C2H5 + 2 e⁻", "ωB97M-V": 10.81, "PBE0-D3(BJ)": 10.79, "r²SCAN-D4": 10.67, "B2GP-PLYP-D3(BJ)": 10.85, "CCSD(T)": 10.96}, {"member": "e⁻ + PEt3 → PEt2⁺ + C2H5 + 2 e⁻", "ωB97M-V": 10.31, "PBE0-D3(BJ)": 10.26, "r²SCAN-D4": 10.13, "B2GP-PLYP-D3(BJ)": 10.36, "CCSD(T)": 10.49}], "agreement": {"margin": 0.05, "all methods": {"on_each_member's_sign": {"agree": 3, "disagree": 0}, "on_each_pair's_order": {"agree": 3, "disagree": 0}}, "PBE0-D3(BJ) against ωB97M-V": {"on_each_member's_sign": {"agree": 3, "disagree": 0}, "on_each_pair's_order": {"agree": 3, "disagree": 0}, "mean_difference": 0.07, "mean_absolute_difference_as_percent_of_the_mean_size": 1.0, "mean_absolute_difference_in_changes_between_members_as_percent_of_their_mean_size": 12.8}, "r²SCAN-D4 against ωB97M-V": {"on_each_member's_sign": {"agree": 3, "disagree": 0}, "on_each_pair's_order": {"agree": 3, "disagree": 0}, "mean_difference": -0.0267, "mean_absolute_difference_as_percent_of_the_mean_size": 1.6, "mean_absolute_difference_in_changes_between_members_as_percent_of_their_mean_size": 16.3}, "B2GP-PLYP-D3(BJ) against ωB97M-V": {"on_each_member's_sign": {"agree": 3, "disagree": 0}, "on_each_pair's_order": {"agree": 3, "disagree": 0}, "mean_difference": 0.0267, "mean_absolute_difference_as_percent_of_the_mean_size": 0.3, "mean_absolute_difference_in_changes_between_members_as_percent_of_their_mean_size": 2.3}, "CCSD(T) against ωB97M-V": {"on_each_member's_sign": {"agree": 3, "disagree": 0}, "on_each_pair's_order": {"agree": 3, "disagree": 0}, "mean_difference": 0.147, "mean_absolute_difference_as_percent_of_the_mean_size": 1.3, "mean_absolute_difference_in_changes_between_members_as_percent_of_their_mean_size": 2.7}}}, {"quantity": "the threshold at 0 K of dissociative attachment, with the electron on what remains, in eV", "methods_and_checks": ["A threshold is the least energy that an electron has to bring for the parts at rest, with no barrier or resonance calculated, and a negative one means that the step gives out energy. Single points in PySCF, in a triple-zeta basis with diffuse functions (quadruple zeta for CCSD(T)), on ωB97X-D3(BJ) structures, with a shared spin–orbit shift and, unless the value is vertical, zero-point energy. A member may never have been made. Each ion has the lowest form that any start reached. Other isomers weren't searched for, and may lie lower. Thresholds of attachment aren't checked against measurements."], "members": [{"member": "e⁻ + PEt → P⁻ + C2H5", "ωB97M-V": 1.86, "PBE0-D3(BJ)": 1.89, "r²SCAN-D4": 1.75, "B2GP-PLYP-D3(BJ)": 1.88, "CCSD(T)": 1.83}, {"member": "e⁻ + PEt2 → PEt⁻ + C2H5", "ωB97M-V": 2.07, "PBE0-D3(BJ)": 2.06, "r²SCAN-D4": 1.88, "B2GP-PLYP-D3(BJ)": 2.05, "CCSD(T)": 2.02}, {"member": "e⁻ + PEt3 → PEt2⁻ + C2H5", "ωB97M-V": 2.26, "PBE0-D3(BJ)": 2.23, "r²SCAN-D4": 2.03, "B2GP-PLYP-D3(BJ)": 2.23, "CCSD(T)": 2.21}], "agreement": {"margin": 0.05, "all methods": {"on_each_member's_sign": {"agree": 3, "disagree": 0}, "on_each_pair's_order": {"agree": 3, "disagree": 0}}, "PBE0-D3(BJ) against ωB97M-V": {"on_each_member's_sign": {"agree": 3, "disagree": 0}, "on_each_pair's_order": {"agree": 3, "disagree": 0}, "mean_difference": -0.00333, "mean_absolute_difference_as_percent_of_the_mean_size": 1.1, "mean_absolute_difference_in_changes_between_members_as_percent_of_their_mean_size": 15.0}, "r²SCAN-D4 against ωB97M-V": {"on_each_member's_sign": {"agree": 3, "disagree": 0}, "on_each_pair's_order": {"agree": 3, "disagree": 0}, "mean_difference": -0.177, "mean_absolute_difference_as_percent_of_the_mean_size": 8.6, "mean_absolute_difference_in_changes_between_members_as_percent_of_their_mean_size": 30.0}, "B2GP-PLYP-D3(BJ) against ωB97M-V": {"on_each_member's_sign": {"agree": 3, "disagree": 0}, "on_each_pair's_order": {"agree": 3, "disagree": 0}, "mean_difference": -0.01, "mean_absolute_difference_as_percent_of_the_mean_size": 1.1, "mean_absolute_difference_in_changes_between_members_as_percent_of_their_mean_size": 12.5}, "CCSD(T) against ωB97M-V": {"on_each_member's_sign": {"agree": 3, "disagree": 0}, "on_each_pair's_order": {"agree": 3, "disagree": 0}, "mean_difference": -0.0433, "mean_absolute_difference_as_percent_of_the_mean_size": 2.1, "mean_absolute_difference_in_changes_between_members_as_percent_of_their_mean_size": 5.0}}}]}